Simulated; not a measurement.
{"formula": "Mn4AlSiC2", "space_group": "P-6m2", "property": "altermagnetism and spin splitting", "method": {"name": "r²SCAN", "program": "dft", "known_error": "Its classing of a given order agreed with a second analysis for all 137 antiferromagnets in our tests, and r²SCAN overstated the largest splitting by 40% in the one metal that we set against photoemission (Yang et al., arXiv:2405.12575)."}, "notes": ["The remaining notes are on the crystal's structure and ground state.", "r²SCAN can give a metal moments that are too large, or that the real one lacks, and can choose the wrong order."], "structure": {"cell": {"a": 2.841, "c": 12.417}, "sites": [["Mn", "2g", 0, 0, 0.3466], ["Mn", "2h", "1/3", "2/3", 0.1695], ["Al", "1a", 0, 0, 0], ["Si", "1d", "1/3", "2/3", 0.5], ["C", "2i", "2/3", "1/3", 0.2553]], "relaxed_in": "r²SCAN", "starting_structure": "a calculated one from the Open Quantum Materials Database"}, "values": {"is_altermagnet": true, "largest_spin_moment_within_a_sphere_μB": 2.2, "wave_type": "g", "mean_splitting_in_the_top_1_eV_of_filled_states_eV": 0.024, "mean_splitting_in_the_bottom_1_eV_of_empty_states_eV": 0.018, "largest_splitting_in_those_filled_states_eV": 0.201, "largest_spin_polarisation_of_a_current_percent": 0, "is_clearly_below_other_sorts_of_order": null, "best_other_order_less_best_altermagnet_meV_per_magnetic_atom": 9.3}, "ground_state": {"method": "r²SCAN", "program": "dft", "energy_above_hull_meV_per_atom": 78, "magnetic_order": "antiferromagnetic"}, "notes_on_the_results": {"notes": ["In the calculated order, spins are parallel out to 2.84 Å, and opposed in all of the Mn1–Mn1 pairs at 3.81 Å and in none of the Mn1–Mn2 pairs at 3.95 Å. An element's sites are numbered as they come in the structure. The real crystal's pattern can be another.", "It is an altermagnet, of g-wave type. No translation or inversion takes one spin's atoms to the other's, but a sixfold rotoinversion does. So the two spins' bands are split, with a sign that changes across four surfaces through Γ. Of the orders that were searched, the best that isn't an altermagnet lies 9.3 meV per Mn higher. That compares the best order of each sort on the structure and k-points of the search's rougher runs, and so leaves out what each gains by relaxing. An order that alternates from cell to cell is no altermagnet. For each of the 3 distinct ways to double the cell, the one that is most like this order was also run, with no atom moved from this order's own relaxed structure. The lowest of those, which alternates across the (001) planes, lies 13 meV per Mn higher. The energy that is given for the best other order counts the lowest of the doubled cells too.", "The splittings leave out spin–orbit coupling, and are between each band and the same band of the other spin at its k-point. A mean splitting is over a mesh of 1,009 k-points that is skewed to keep off the planes where symmetry allows no splitting. The largest splitting found in the top 1 eV of the filled states is 0.20 eV, between −1.11 and −0.91 eV from the Fermi level, at a point near k = (0.21, 0.15, 0.23). Bands are paired in order of energy, which understates a splitting where they cross. By its symmetry, a current is unpolarised in every direction. Here k is in the reciprocal axes of the conventional cell."]}, "run_times": {"this_property": ["r²SCAN single point with band energies (8 atoms, 1,156 k-points, bands at 504 k-points, spin-polarised): 32 s on 16 vCPUs (Intel Xeon).", "r²SCAN single point (8 atoms, 784 k-points, spin-polarised): 15 s on 4 vCPUs (AMD EPYC).", "r²SCAN single point, 3 runs (16 atoms, 392 k-points, spin-polarised): 11 to 21 s each on 16 vCPUs (Intel Xeon), summing to 49 s.", "Together these used 23 vCPU-minutes."]}}